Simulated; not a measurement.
{"formula": "Ba2LaAg3O6", "space_group": "P4/mmm", "property": "optical response and colour of a metal", "method": {"name": "r²SCAN", "program": "dft", "known_error": "In our tests on 21 metals, its reflectance near 633 nm missed the measured one by 4 percentage points in the median, but by 19 to 28 in copper, TiN and AuAl₂, and in an earlier test by 38 in VN."}, "notes": ["The spectrum is that of independent particles, without local fields or spin–orbit coupling. The free electrons' damping isn't calculated, but taken as 0.1 eV. The transitions between bands are smeared by 0.1 eV, and their lifetimes, which would smooth peaks and dips, are left out.", "A reflectance is a flat surface's at normal incidence, and the colour is that of its mirror reflection in daylight. They and ε are means over polarisations. The film is free-standing and has that mean ε, and the sunlight is AM1.5G. The sphere is far smaller than the wavelength, and a value for a range is a mean over photon energy. The dip is the lowest clear local minimum from 390 to 750 nm, and its place is only rough.", "r²SCAN puts the filled d bands of Ag too high, so any transitions from them begin too low, in a true metal by some tenths of an eV. r²SCAN misplaces the f levels of La, so the transitions from or to them are unreliable.", "The lowest plasmon is taken as the first energy at which ε₁ rises through zero with an ε₂ under 2, or under 5 if that zero is sharp. The strongest peak of energy loss can lie far higher."], "caution": "The crystal's structure or ground state is in some doubt; see the notes after the results.", "structure": {"cell": {"a": 4.118, "c": 12.474}, "sites": [["Ag", "1a", 0, 0, 0], ["Ag", "2g", 0, 0, 0.3626], ["Ba", "2h", 0.5, 0.5, 0.2007], ["La", "1d", 0.5, 0.5, 0.5], ["O", "2g", 0, 0, 0.162], ["O", "4i", 0, 0.5, 0.3766]], "relaxed_in": "r²SCAN", "starting_structure": "a calculated one from the Alexandria database"}, "values": {"unscreened_plasma_energy_of_free_electrons_eV": 3.14, "least_unscreened_plasma_energy_over_polarisations_eV": 0.31, "polarisation_of_plasmon_and_onset": "across c", "lowest_plasmon_eV": 1.8, "interband_onset_eV": 1.32, "width_of_clear_window_above_plasmon_eV": 0.0, "reflectance_percent": {"450 nm": 14, "550 nm": 9, "633 nm": 12, "650 nm": 13}, "permittivity_at_633_nm": {"ε1": 2.3, "ε2": 1.2}, "dip_in_reflectance": {"wavelength_nm": 570, "reflectance_percent": 9}, "interband_ε2": {"0.5 eV": 0.72, "0.75 eV": 0.13, "1 eV": 0.26, "1.25 eV": 0.48, "1.5 eV": 1.9, "2 eV": 1.0, "3 eV": 0.99, "5 eV": 2.3}, "colour_CIELAB": {"L*": 37, "a*": 8, "b*": -12, "C*": 14}, "sunlight_absorbed_by_an_opaque_piece_percent": 70, "daylight_through_a_10_nm_film_percent": 90, "width_of_hyperbolic_range_eV": 1.01, "absorption_of_a_small_sphere_in_water_um2_per_um3": {"400 to 700 nm": 5.8, "700 to 1350 nm": 22}, "mean_interband_ε2_from_800_to_2500_nm": 0.56}, "ground_state": {"method": "r²SCAN", "program": "dft", "energy_above_hull_meV_per_atom": 81, "magnetic_order": "none"}, "notes_on_the_results": {"notes": ["The free electrons' plasma energy is 3.14 eV (3.8 across c and 0.3 along c). The plasmon is given for light polarised across c, where the crystal conducts best. With the transitions between bands, the lowest plasmon lies at 1.80 eV, where that polarisation's ε₁ rises through zero and ε₂, with the free electrons' part, is 1.9. By axis, the lowest plasmons are: 1.80 eV across c and none under 8 eV along c.", "Up to 8 eV, the mean ε₂ of the transitions between bands has local peaks of 2.0 at 1.6 eV, 6.3 at 3.5 eV and 3.6 at 6.7 eV. For light polarised across c, the ε₂ of the transitions between bands first reaches 1 at 1.32 eV. It is over 1 at the plasmon, so no clear window, in which it would stay under 1, opens there.", "At 633 nm, depending on the polarisation, it reflects 9% across c and 16% along c, a contrast of 7 points.", "Between 0.5 and 5 eV, a small sphere of it in water absorbs with its most prominent peak at 1.21 eV, where its cross-section for each volume is 66 μm² per μm³ and ε is −3.5 + 1.3i for the polarisation that absorbs most. The sphere's plasmon needs ε₁ near −3.5 and a small ε₂.", "From 0.3 eV, the lowest energy that is looked at, to 1.31 eV the crystal is hyperbolic: ε₁ is negative for one polarisation and positive for another, and in both larger in size than ε₂. The loss matters least at 0.75 eV, where ε is −20 + 3.6i across c and 4.5 + 0.14i along c. Its upper end is set by the negative ε₁, and just beyond it ε is −1.6 + 1.6i across c.", "The remaining notes are on the crystal's structure and ground state.", "By the formula's charges, there are holes on its Ag or its anions, which r²SCAN may spread too far. So the real crystal may have moments or a gap, as most other salts with such holes do in our calculations."]}, "run_times": {"this_property": ["r²SCAN single point with independent-particle optics (12 atoms, 288 k-points, 148 bands, k·p interpolation between the k-points): 55 s on 4 vCPUs (AMD EPYC)."]}}